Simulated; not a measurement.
{"title": "On CuCl₂(001), one Cu atom takes 2 PF₃", "sort": "ligand addition", "process": "A model of a step in thermal atomic layer etching. Materials and reagents are varied systematically, so this pair needn't be a known or workable etch.", "surface": "CuCl₂(001). The reacting atom is one of the top Cu atoms, chosen for its low coordination. It starts with 4 Cl as neighbours, of which no Cl is terminal.", "notation": "Each energy is that of its equation's right side less the left, so it's negative where energy is released. What isn't in square brackets is a gas.", "series": [{"series": "On chlorides, heavier halides and chlorinated surfaces, a metal atom takes 2 PF₃", "what_changes": "the surface", "here": "CuCl₂(001)"}, {"series": "On CuCl₂(001), one Cu atom takes 2 of a neutral base", "what_changes": "the ligand", "here": "PF₃"}, {"series": "On CuCl₂(001), one Cu atom takes one PF₃ after another", "what_changes": "their number", "here": 2}], "method": {"slab": "The slab was cut from the crystal, at r²SCAN+rVV10's lattice, as a stoichiometric and nonpolar one whose ending the learned potential PET-MAD chose. Both its sides were relaxed in r²SCAN+rVV10 before its lowest atoms were held. Its ions start in high spin, all parallel. The searches for lower electronic states keep that order, and no Hubbard U is used. For this record DFT relaxed all but the 30 held atoms of the slab's 90 (Cu₃₀Cl₆₀), in a periodic cell of 13.04 by 13.04 Å at 101° (1.67 nm²) that is 27.5 Å high.", "dft": "Plane-wave PAW DFT in our DFT code, with a cutoff of 570 eV (around which the plane waves fade out), the Γ point alone, Gaussian smearing of 0.02 eV and a dipole correction. Each gas is one molecule in a box, at the same cutoff. Structures were converged on r²SCAN+rVV10's own forces, to 0.03 eV/Å unless a doubt says otherwise, by our optimiser, in which a learned potential only chooses the next point. Each energy is then a single point with a search for lower electronic states, magnetic ones included. The values in HSE06-D3(BJ), rev-vdW-DF2 and RPBE are such single points on r²SCAN+rVV10's structures, and not those methods' own minima or saddles. RPBE has no dispersion term, so can put a state that dispersion binds, as it does a large adsorbed molecule, far too high.", "search": "Each changed surface was searched with the potential PET-MAD-S 1.6, learned from r²SCAN without spin, with D3(BJ) added, in 144 to 480 relaxations from random starts, short hot dynamics, ligands placed anew and hops of anions. The lowest forms were then annealed and ranked again by a second learned potential, for further starts. Only forms in which every ligand is whole and bonded to the reacting atom, and no other metal atom has moved by over 1.6 Å, were counted. Those counts include a deeper search, from new starts and with more moves of anions, for the surface with 2 PF₃ on its Cu atom and the surface without its Cu atom and 2 Cl. The vacancy was also searched without the limit on moves, which gained 0.1 eV at most. Molecules' shapes and spins were searched with the learned potential OrbMol-v2. DFT relaxed the lowest one or few of each, and its own lowest is given. A lower form may exist.", "crystal": "The bulk crystal is CuCl₂ in the space group C2/m, relaxed in r²SCAN+rVV10, with a 7×7×4 mesh of k-points. It starts as a ferromagnet, and its largest moment in μB ends at 0.7 in HSE06-D3(BJ), 0.5 in RPBE, 0.5 in rev-vdW-DF2 and 0.6 in r²SCAN+rVV10."}, "known_errors": ["This sort of step hasn't been checked against measurements on surfaces.", "A search with twice the effort and another seed led DFT to a form of one of the changed surfaces over 0.1 eV lower in 11 of 46 repeated cases (by up to 1.33 eV). Those repeats were made without any deeper search. On halides, slabs with 1.5 to 2.1 times the atoms changed 12 cases' energies by 0.076 eV on average (2.1% of their mean size), and by at most 0.22. VASP, on the same structures and where it found the same total moments, changed 26 cases' energies by 0.035 eV on average (1.3% of their mean size), and by at most 0.18. A finer k-mesh changed 24 cases' energies by 0.007 eV on average (0.2% of their mean size), and by at most 0.08.", "With two or more ligands on the atom, one search alone can miss a far lower form. ", "Molecules and crystals passed our check of the changes between like cases, against measured or tabulated enthalpies, which include the vibrations that these energies lack. r²SCAN+rVV10's mean errors, with their shares of the enthalpies' mean size, were 0.17 eV (5%) for 19 sublimations of halides, 0.10 eV (9%) for 13 gaseous dimers and adducts, 0.31 eV (33%) for 9 gas reactions that each exchange two to four F for Cl (half of it from InF₃ alone) and 0.33 eV (35%) for 4 reactions that form gaseous acetylacetonates. In the first two groups its values mostly lie above the enthalpies. On r²SCAN+rVV10's structures the four shares were 4, 8, 50 and 52% in HSE06-D3(BJ); 11, 10, 39 and 46% in rev-vdW-DF2; 43, 42, 41 and 53% in RPBE; 4, 5, 35 and 24% in ωB97M-V.", "Energies are electronic ones, extrapolated to no smearing, with no zero-point, thermal or entropy terms and no spin–orbit coupling. They hold for this slab and coverage, and the slab's size wasn't varied for this case.", "These are differences between minima. No barrier was calculated, nor any decomposition of the ligands, and each gas is the one written molecule, though some would condense or form larger ones."], "doubts": ["Some of these results are doubtful; see the notes after them."], "values": [{"quantity": "energy to take up the last ligand", "definition": "[the surface with 1 PF₃ on its Cu atom] + PF₃ → [the surface with 2 PF₃ on its Cu atom]", "eV": {"r²SCAN+rVV10": -0.01, "HSE06-D3(BJ)": 0.75, "rev-vdW-DF2": -0.36, "RPBE": 0.09}, "agreement": "The 3 methods with dispersion disagree on the sign, and span 1.11 eV."}, {"quantity": "energy for the atom to leave with its ligands", "definition": "[the surface with 2 PF₃ on its Cu atom] → [the surface without its Cu atom and 2 Cl] + CuCl₂(PF₃)₂", "eV": {"r²SCAN+rVV10": 1.83, "HSE06-D3(BJ)": 1.29, "rev-vdW-DF2": 1.88, "RPBE": 0.02}, "agreement": "The 3 methods with dispersion agree on the sign, and span 0.59 eV, or 32% of r²SCAN+rVV10's value."}, {"quantity": "energy for the atom to leave as its plain halide", "definition": "[the starting surface] → [the surface without its Cu atom and 2 Cl] + CuCl₂", "eV": {"r²SCAN+rVV10": 3.57, "HSE06-D3(BJ)": 3.71, "rev-vdW-DF2": 2.79, "RPBE": 1.26}, "agreement": "The 3 methods with dispersion agree on the sign, and span 0.92 eV, or 26% of r²SCAN+rVV10's value. RPBE, without dispersion, has the same sign as r²SCAN+rVV10."}, {"quantity": "energy of the whole removal from this site", "definition": "[the starting surface] + 2 PF₃ → [the surface without its Cu atom and 2 Cl] + CuCl₂(PF₃)₂", "eV": {"r²SCAN+rVV10": 2.15, "HSE06-D3(BJ)": 2.56, "rev-vdW-DF2": 1.92, "RPBE": 0.92}, "agreement": "The 3 methods with dispersion agree on the sign, and span 0.64 eV, or 30% of r²SCAN+rVV10's value. RPBE, without dispersion, has the same sign as r²SCAN+rVV10."}, {"quantity": "energy of the whole removal from the bulk crystal", "definition": "[one Cu atom's share of the bulk crystal] + 2 PF₃ → CuCl₂(PF₃)₂", "eV": {"r²SCAN+rVV10": 0.6, "HSE06-D3(BJ)": 0.97, "rev-vdW-DF2": 0.7, "RPBE": 0.2}, "agreement": "The 3 methods with dispersion agree on the sign, and span 0.37 eV, or 62% of r²SCAN+rVV10's value. RPBE, without dispersion, has the same sign as r²SCAN+rVV10."}], "notes": ["In 5 of the slabs the program warned of a lower magnetic state than the order that is kept.", "In the search for the surface with 1 PF₃ on its Cu atom, the learned potential met a form 0.12 eV below its own lowest, in which a ligand was no longer bonded to the reacting atom, and which DFT didn't calculate. That form was passed over, so the state may be metastable.", "For the surface with 2 PF₃ on its Cu atom, a form whose total moment is 2 μB larger lies only 0.04 eV higher in r²SCAN+rVV10. The other methods didn't calculate it.", "With 2 PF₃, the Cu atom has moved 3.1 Å from its site, and is already partly removed.", "In RPBE and rev-vdW-DF2 a slab has next to no gap where r²SCAN+rVV10 gives it one, so those values are less sure.", "In r²SCAN+rVV10 the first PF₃'s uptake costs 0.34 eV. So the state with one may be a forced one, or have a lower form, which makes the second's uptake look stronger.", "HSE06-D3(BJ)'s values are less sure, since the program warned of the surface without its Cu atom and 2 Cl (lower energy magnetic state).", "rev-vdW-DF2's values are less sure, since the program warned of the starting surface, the surface with 1 PF₃ on its Cu atom, the surface with 2 PF₃ on its Cu atom, the surface without its Cu atom and 2 Cl and CuCl₂ (lower energy magnetic state, fractionally occupied shell).", "RPBE's values are less sure, since the program warned of the starting surface, the surface with 1 PF₃ on its Cu atom, the surface with 2 PF₃ on its Cu atom, the surface without its Cu atom and 2 Cl and CuCl₂ (lower energy magnetic state, changed orbitals)."], "states": {"about": "All of these are r²SCAN+rVV10's, unless a key names another method. An atom's number is its place in the cell, and a bonded neighbour is any atom within about 1.3 times the sum of the covalent radii. Atoms' moments are Hirshfeld's. A slab's gap and edges are those of the whole thin slab at its k-points, surface states and underside included, so they aren't the material's own. Where a molecule has no bound empty level, its LUMO is a state of its box. The dipole is the whole cell's, and is positive where its positive end is on top. Numbers differ from state to state. Positions are those of the reacting atom, its ligands and their bonded neighbours, or of the atoms around a vacancy, with the vacuum along +z.", "each": [{"state": "the starting surface", "formula": "Cu₃₀Cl₆₀", "bonded_neighbours_Å": {"Cu22": "Cl46 2.28, Cl54 2.28, Cl73 2.28, Cl81 2.28"}, "bonds_that_tie_it_to_the_surface_Å": {"Cu22": [2.28, 2.28, 2.28, 2.28]}, "bader_charges_e": {"Cu22": 1.01}, "moments_muB": {"cell": 30.0, "Cu22": 0.58, "sizes on the other Cu": "0.58 to 0.58"}, "gap_eV": {"r²SCAN+rVV10": 0.87, "HSE06-D3(BJ)": 2.53}, "band_edges_from_the_vacuum_eV": {"r²SCAN+rVV10": {"highest_filled": -7.12, "lowest_empty": -6.25}, "HSE06-D3(BJ)": {"highest_filled": -7.99, "lowest_empty": -5.46}}, "dipole_e_Å": 0.0, "positions_Å": "Cu22 5.84 7.99 13.11; Cl46 7.50 8.77 11.75; Cl54 5.40 6.21 11.75; Cl73 6.27 9.77 14.47; Cl81 4.18 7.21 14.47"}, {"state": "the surface with 1 PF₃ on its Cu atom", "formula": "Cu₃₀PCl₆₀F₃", "other_starts_relaxed_by_dft_lie_higher_by_eV": [0.3, 0.82], "bonded_neighbours_Å": {"Cu22": "P91 2.25, Cl73 2.29, Cl46 2.30, Cl55 2.37, Cl81 2.45"}, "bonds_that_tie_it_to_the_surface_Å": {"Cu22": [2.29, 2.3, 2.37, 2.45]}, "ligands'_bonds_to_metal_atoms_Å": ["PF₃: P91–Cu22 2.25"], "rise_from_its_starting_place_Å": 1.38, "bader_charges_e": {"Cu22": 0.91, "P91": 2.63, "sum over the ligands": 0.21}, "moments_muB": {"cell": 30.0, "Cu22": 0.52, "sizes on the other Cu": "0.57 to 0.60"}, "gap_eV": {"r²SCAN+rVV10": 0.57, "HSE06-D3(BJ)": 2.11}, "dipole_e_Å": 0.47}, {"state": "the surface with 2 PF₃ on its Cu atom", "formula": "Cu₃₀P₂Cl₆₀F₆", "other_starts_relaxed_by_dft_lie_higher_by_eV": [0.0, 0.0, 0.04, 0.25], "bonded_neighbours_Å": {"Cu22": "P95 2.19, P91 2.21, Cl81 2.29, Cl55 2.35"}, "bonds_that_tie_it_to_the_surface_Å": {"Cu22": [2.29, 2.35]}, "ligands'_bonds_to_metal_atoms_Å": ["PF₃: P91–Cu22 2.21", "PF₃: P95–Cu22 2.19"], "rise_from_its_starting_place_Å": 2.84, "bader_charges_e": {"Cu22": 0.56, "P91": 2.53, "P95": 2.54, "sum over the ligands": 0.17}, "moments_muB": {"cell": 28.0, "Cu22": 0.06, "sizes on the other Cu": "0.25 to 0.59"}, "gap_eV": {"r²SCAN+rVV10": 0.12, "HSE06-D3(BJ)": 0.6}, "band_edges_from_the_vacuum_eV": {"r²SCAN+rVV10": {"highest_filled": -6.55, "lowest_empty": -6.43}, "HSE06-D3(BJ)": {"highest_filled": -7.42, "lowest_empty": -6.83}}, "dipole_e_Å": 0.53, "positions_Å": "Cu22 6.00 6.92 15.95; Cl55 7.81 6.32 14.57; Cl81 4.13 7.14 14.66; P91 5.68 5.20 17.30; F92 4.39 4.35 17.20; F93 5.55 5.63 18.79; F94 6.75 4.09 17.46; P95 6.49 8.68 17.16; F96 7.82 9.45 17.00; F97 6.62 8.32 18.68; F98 5.48 9.85 17.29"}, {"state": "PF₃", "formula": "PF₃", "bader_charges_e": {"P1": 2.46}}, {"state": "the surface without its Cu atom and 2 Cl", "formula": "Cu₂₉Cl₅₈", "other_starts_relaxed_by_dft_lie_higher_by_eV": [0.18, 0.59], "bonded_neighbours_Å": {"Cl53": "Cu24 2.13, Cu10 2.65", "Cl45": "Cu18 2.13, Cu6 2.65", "Cu24": "Cl53 2.13, Cl84 2.23, Cl61 2.26, Cl81 2.55", "Cu18": "Cl45 2.13, Cl69 2.23, Cl39 2.26, Cl70 2.55", "Cu10": "Cl54 2.27, Cl51 2.28, Cl62 2.29, Cl59 2.32, Cl53 2.65", "Cu6": "Cl54 2.27, Cl51 2.28, Cl46 2.29, Cl43 2.32, Cl45 2.65"}, "moments_muB": {"cell": 29.0, "sizes on the other Cu": "0.57 to 0.59"}, "gap_eV": {"r²SCAN+rVV10": 0.5, "HSE06-D3(BJ)": 2.05}, "dipole_e_Å": 0.07, "positions_Å": "Cu6 9.26 7.32 13.03; Cu10 7.19 4.78 13.03; Cu18 7.91 10.75 12.78; Cu24 3.55 5.42 12.78; Cl45 7.45 8.87 11.88; Cl53 5.30 6.25 11.88"}, {"state": "CuCl₂(PF₃)₂", "formula": "CuP₂Cl₂F₆", "bonded_neighbours_Å": {"Cu1": "Cl3 2.18, Cl2 2.18, P4 2.24, P8 2.24"}, "bader_charges_e": {"Cu1": 0.76, "Cl2": -0.55, "Cl3": -0.55, "P4": 2.6, "P8": 2.6}, "moments_muB": {"molecule": 1.0, "Cu1": 0.45, "Cl2": 0.16, "Cl3": 0.16}, "homo_lumo_gap_eV": {"r²SCAN+rVV10": 1.14, "HSE06-D3(BJ)": 2.56}, "positions_Å": "Cu1 9.51 8.08 8.24; Cl2 9.69 9.80 6.91; Cl3 9.66 5.97 8.78; P4 11.43 8.50 9.32; F5 12.63 7.93 8.54; F6 11.69 7.90 10.72; F7 11.92 9.95 9.56; P8 7.31 7.99 7.83; F9 7.04 7.47 6.40; F10 6.45 9.28 7.83; F11 6.37 7.05 8.63"}, {"state": "CuCl₂", "formula": "CuCl₂", "bonded_neighbours_Å": {"Cu1": "Cl2 2.03, Cl3 2.03"}, "bader_charges_e": {"Cu1": 0.87, "Cl3": -0.43}, "moments_muB": {"molecule": 1.0, "Cu1": 0.49, "Cl2": 0.26, "Cl3": 0.26}}]}, "notes_on_the_results": {"doubts": ["In the surface with 2 PF₃ on its Cu atom Cu22 has lost its one unpaired spin, so it has gained or lost an electron, which the equation doesn't show.", "In the surface with 2 PF₃ on its Cu atom the gap has closed, or nearly, so electrons have probably moved in a way that this functional and cell describe poorly."]}, "run_times": ["r²SCAN+rVV10 relaxation in our DFT code, with the learned potential PET-MAD choosing the steps, 16 runs (87 to 98 atoms): 189 to 686 s each on 16 vCPUs (AMD EPYC, Intel Xeon).", "r²SCAN+rVV10 single point in our DFT code, with a search for lower electronic states, 16 runs (87 to 98 atoms): 120 to 581 s each on 16 vCPUs (AMD EPYC, Intel Xeon).", "search for low forms with the learned potential PET-MAD and D3(BJ), 7 runs (87 to 98 atoms): 651 to 1,837 s each on 16 vCPUs (AMD EPYC, Intel Xeon).", "search for low forms with the learned potential PET-MAD and D3(BJ) (90 atoms): 885 s on 32 vCPUs (Intel Xeon).", "rev-vdW-DF2 single point in our DFT code, with a search for lower electronic states, 5 runs (87 to 98 atoms): 92 to 342 s each on 16 vCPUs (AMD EPYC, Intel Xeon 6975P-C).", "RPBE single point in our DFT code, with a search for lower electronic states, 5 runs (87 to 98 atoms): 75 to 212 s each on 16 vCPUs (AMD EPYC, Intel Xeon 6975P-C).", "HSE06-D3(BJ) single point in our DFT code, with a search for lower electronic states, 3 runs (87 to 90 atoms): 19 to 24 s each on one H200.", "anneals by molecular dynamics, and relaxations with a learned potential, and not DFT, 4 runs (87 to 98 atoms): 73 to 106 s each on one shared H100.", "HSE06-D3(BJ) single point in our DFT code, with a search for lower electronic states, 2 runs (94 to 98 atoms): 1,043 to 1,115 s each on 16 vCPUs (Intel Xeon 6975P-C).", "search for a molecule's low forms with the learned potential OrbMol-v2, 3 runs (3 to 11 atoms): 11 to 20 s each on 8 vCPUs (AMD EPYC, Intel Xeon).", "r²SCAN+rVV10 relaxation of a molecule in our DFT code, with the learned potential OrbMol-v2 choosing the steps, 3 runs (3 to 11 atoms): 17 to 172 s each on 16 vCPUs (AMD EPYC, Intel Xeon).", "r²SCAN+rVV10 single point of a molecule in our DFT code, with a search for lower electronic states, 2 runs (3 to 4 atoms): 38 to 78 s each on 8 vCPUs (AMD EPYC).", "rev-vdW-DF2 single point of a molecule in our DFT code, with a search for lower electronic states, 2 runs (3 to 4 atoms): 18 to 66 s each on 8 vCPUs (AMD EPYC).", "RPBE single point of a molecule in our DFT code, with a search for lower electronic states, 2 runs (3 to 4 atoms): 12 to 74 s each on 8 vCPUs (AMD EPYC).", "HSE06-D3(BJ) single point of a molecule in our DFT code, with a search for lower electronic states (4 atoms): 23 s on 8 vCPUs (AMD EPYC).", "ωB97M-V single point of a molecule in our DFT code, with a search for lower electronic states (4 atoms): 57 s on 8 vCPUs (AMD EPYC).", "r²SCAN+rVV10 single point of a molecule in our DFT code, with a search for lower electronic states (11 atoms): 87 s on 16 vCPUs (Intel Xeon).", "rev-vdW-DF2 single point of a molecule in our DFT code, with a search for lower electronic states (11 atoms): 48 s on 16 vCPUs (AMD EPYC).", "RPBE single point of a molecule in our DFT code, with a search for lower electronic states (11 atoms): 30 s on 16 vCPUs (AMD EPYC).", "HSE06-D3(BJ) single point of a molecule in our DFT code, with a search for lower electronic states (11 atoms): 50 s on 16 vCPUs (AMD EPYC).", "ωB97M-V single point of a molecule in our DFT code, with a search for lower electronic states (11 atoms): 321 s on 16 vCPUs (AMD EPYC 9755).", "HSE06-D3(BJ) single point of a molecule in our DFT code, with a search for lower electronic states (3 atoms): 17 s on one H200.", "ωB97M-V single point of a molecule in our DFT code, with a search for lower electronic states (3 atoms): 19 s on one H200.", "r²SCAN+rVV10 single point of the bulk crystal in our DFT code, with a search for lower electronic states (3 atoms): 8 s on 16 vCPUs (AMD EPYC).", "rev-vdW-DF2 single point of the bulk crystal in our DFT code, with a search for lower electronic states (3 atoms): 7 s on 16 vCPUs (AMD EPYC).", "RPBE single point of the bulk crystal in our DFT code, with a search for lower electronic states (3 atoms): 7 s on 16 vCPUs (AMD EPYC).", "HSE06-D3(BJ) single point of the bulk crystal in our DFT code, with a search for lower electronic states (3 atoms): 12 s on one H100."]}